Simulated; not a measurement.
{"formula": "C4H5LiO6", "space_group": "P2_1", "property": "refractive index and optical absorption", "method": {"name": "r²SCAN+rVV10 by independent particles, moved to HSE06's gap, without excitons, local fields, phonons or spin–orbit coupling", "program": "dft", "known_error": "In our tests on 54 crystals with direct gaps over 1.2 eV, it missed the refractive index measured below the gap by 3% on average, while Abbe numbers were about a quarter too high, and absorption near the edge was often only half the measured."}, "notes": ["Local fields, which are strong in a molecule or a molecular ion, would lower the index most along its bonds, and can halve the birefringence, though they hardly changed a carbonate's.", "The onsets share the error of HSE06's gap. In our tests on 19 crystals other than halides to which it gave over 6 eV, HSE06 missed the measured gap, mostly an edge of absorption, by 0.65 eV on average, and was usually too narrow.", "Coordinates of k are in the reciprocal axes of the conventional cell.", "The remaining notes are on the crystal's structure and ground state.", "The gap in r²SCAN+rVV10 is typically 20 to 30% too narrow, by our tests."], "values": {"refractive_index_at_long_wavelengths": 1.56, "electronic_permittivity": 2.43, "refractive_index_at_589_nm": 1.57, "refractive_index_at_589_nm_by_polarisation": {"along b": 1.51, "at 49° from c": 1.56, "at 31° from a": 1.64}, "birefringence_at_long_wavelengths": 0.125, "birefringence_at_589_nm": 0.132, "abbe_number": 64, "onset_of_direct_absorption_at_1_per_μm_eV": 6.4, "onset_above_band_gap_eV": 0.07, "onset_of_direct_absorption_at_10_per_μm_eV": 6.46, "direct_absorption_at_589_nm_per_μm": 0, "efficiency_of_an_ideal_solar_cell_0.5_μm_thick_by_direct_absorption_percent": 0.0}, "structure": {"cell": {"a": 5.027, "b": 8.22, "c": 7.407, "beta": 107.7}, "sites": [["Li", "2a", 0.0507, 0, 0.1601], ["H", "2a", 0.0974, 0.2969, 0.1384], ["H", "2a", 0.1414, 0.1765, 0.8701], ["H", "2a", 0.339, 0.7375, 0.6961], ["H", "2a", 0.3904, 0.3762, 0.6383], ["H", "2a", 0.4231, 0.031, 0.7412], ["C", "2a", 0.0151, 0.3651, 0.4764], ["C", "2a", 0.1737, 0.8143, 0.7177], ["C", "2a", 0.3021, 0.9704, 0.8224], ["C", "2a", 0.4992, 0.9221, 0.0161], ["O", "2a", 0.037, 0.7264, 0.8263], ["O", "2a", 0.0756, 0.065, 0.8373], ["O", "2a", 0.0852, 0.9346, 0.414], ["O", "2a", 0.2705, 0.3585, 0.9807], ["O", "2a", 0.2801, 0.3319, 0.5095], ["O", "2a", 0.4227, 0.9458, 0.1601]], "relaxed_in": "r²SCAN+rVV10", "starting_structure": "a measured one from the Crystallography Open Database"}, "ground_state": {"method": "r²SCAN+rVV10", "program": "dft", "energy_above_hull_meV_per_atom": 132, "magnetic_order": "none"}, "notes_on_the_results": {"notes": ["Every transition is moved up by 1.32 eV, which makes the least direct gap 6.38 eV, as in HSE06. The band gap in HSE06 is 6.32 eV, and without phonons nothing is absorbed between the two.", "The transition across r²SCAN+rVV10's least direct gap, at the zone-boundary point k = (0.5, 0, 0), is weak: its Kane energy 2|p|²/m is 0.04 eV, as a mean over polarisations. The first transition at that point whose mean Kane energy is 1 eV or more lies 1.39 eV higher. But absorption is strong just above that gap, so the transition across the least direct gap doesn't describe the edge.", "The polarisations' onsets lie close together: their spread, from where one reaches 1 per μm to where all do, is 0.03 eV.", "Up to 13 eV, the mean ε₂, smoothed, has 5 peaks, of which the lowest in energy and the most prominent are 0.40 at 6.6 eV, 1.9 at 7.9 eV, 2.0 at 9.0 eV and 1.3 at 10.0 eV."]}, "run_times": {"this_property": ["HSE06 single point with band energies (32 atoms, 24 k-points, bands at 5 k-points): 21 s on 16 vCPUs (AMD EPYC).", "r²SCAN+rVV10 single point with independent-particle optics, 2 runs (32 atoms, 60 k-points): 19 s (1 k-point for the optics, 51 empty bands) and 2.4 min (74 empty bands) on 16 vCPUs (AMD EPYC).", "Together these used 48 vCPU-minutes."]}}